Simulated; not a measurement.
{"formula": "C7H8KNO3", "space_group": "P2_1/c", "property": "Bader charges", "method": {"name": "r²SCAN+rVV10, with Bader's analysis of the density", "program": "our DFT code", "known_error": "In our tests on over 100 crystals, our DFT code's and VASP's mean charges of an element differed by 0.01 e in the median, and by about 0.3 e at most, in perchlorates, where our DFT code's match a calculation with all the electrons."}, "notes": ["Sites are numbered by element in the order of the structure's list, and are given only where an element's atoms differ by 0.05 e or more.", "A Bader charge is not an oxidation state: in a salt it's usually smaller, and in an alloy it also counts how the atoms share the space.", "Our own script averages the atoms' charges, and gives any maximum of the density on a bond between two like atoms of a non-metal or metalloid to those atoms.", "The remaining notes are on the crystal's structure and ground state.", "The gap in r²SCAN+rVV10 is typically 20 to 30% too narrow, by our tests."], "values": {"mean_charges_e": {"K": 0.88, "C": 0.27, "O": -1.29, "N": -1.25, "H": 0.29}, "charges_of_unlike_sites_e": {"C1": 1.72, "C2": -0.04, "C3": -0.04, "C4": 0.43, "C5": -0.04, "C6": -0.06, "C7": -0.06, "H1": 0.63, "H2": 0.6, "H3": 0.46, "H4": 0.08, "H5": 0.42, "H6": 0.04, "H7": 0.04, "H8": 0.05}, "mean_basin_volumes_Å3": {"K": 19.0, "C": 10.0, "O": 17.1, "N": 15.7, "H": 4.7}}, "structure": {"cell": {"a": 14.582, "b": 7.457, "c": 7.298, "beta": 96.78}, "sites": [["K", "4e", 0.0197, 0.2449, 0.0711], ["C", "4e", 0.1516, 0.5852, 0.7824], ["C", "4e", 0.2523, 0.5511, 0.7727], ["C", "4e", 0.2957, 0.6479, 0.6437], ["C", "4e", 0.3046, 0.075, 0.3857], ["C", "4e", 0.3877, 0.6225, 0.62], ["C", "4e", 0.3984, 0.0981, 0.3632], ["C", "4e", 0.4393, 0.4984, 0.7323], ["O", "4e", 0.1053, 0.0276, 0.3618], ["O", "4e", 0.1173, 0.7265, 0.7062], ["O", "4e", 0.1285, 0.0643, 0.8316], ["N", "4e", 0.2665, 0.1799, 0.513], ["H", "4e", 0.1402, 0.5588, 0.2926], ["H", "4e", 0.1864, 0.1143, 0.8899], ["H", "4e", 0.2075, 0.1305, 0.554], ["H", "4e", 0.2541, 0.7442, 0.5598], ["H", "4e", 0.312, 0.2307, 0.6152], ["H", "4e", 0.418, 0.699, 0.5161], ["H", "4e", 0.4385, 0.1935, 0.4519], ["H", "4e", 0.4881, 0.5231, 0.2807]], "relaxed_in": "r²SCAN+rVV10", "starting_structure": "a measured one from the Crystallography Open Database"}, "ground_state": {"method": "r²SCAN+rVV10", "program": "our DFT code", "energy_above_hull_meV_per_atom": 109, "magnetic_order": "none"}, "run_times": {"this_property": ["Our DFT code, r²SCAN+rVV10 single point with Bader charges (80 atoms, 48 k-points): 35 s on 16 vCPUs (AMD EPYC)."]}}